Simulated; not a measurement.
{"formula": "KVO2(IO3)2", "space_group": "P2_1/c", "property": "spin–orbit splittings at the band edges", "method": {"name": "r²SCAN with spin–orbit coupling", "program": "dft", "known_error": "In our tests on 11 semiconductors with no atom heavier than tellurium, r²SCAN's split-off energies were typically 5% under the measured ones (in Carrier and Wei, arXiv:cond-mat/0403409), while its gaps are usually too narrow, and its spin splittings have had only one test against measurement (Sakano et al., arXiv:1205.3005)."}, "notes": ["The bands, and so the gap, were made self-consistent with spin–orbit coupling, with no atom moved.", "The crystal has an inversion, which with time reversal keeps every level twofold, so no band's spins are split.", "Coordinates of k are in the reciprocal axes of the conventional cell.", "The remaining notes are on the crystal's structure and ground state.", "In a chromate or an alkali metal's vanadate, the gap in r²SCAN can be too wide, as four were by 15 to 23% in our tests."], "values": {"r²SCAN_gap_without_the_coupling_eV": 3.05, "r²SCAN_gap_with_the_coupling_eV": 3.04, "valence_top_at": "near k = (0.5, 0.33, −0.08)", "conduction_bottom_at": "zone-boundary point k = (0.5, 0, 0)", "valence_spin_splitting_meV": 0, "valence_spin_splitting_coefficient_α_eV_Å": 0, "conduction_spin_splitting_meV": 0, "conduction_spin_splitting_coefficient_α_eV_Å": 0}, "structure": {"cell": {"a": 9.475, "b": 5.212, "c": 16.266, "beta": 110}, "sites": [["K", "4e", 0.0839, 0.2232, 0.4082], ["V", "4e", 0.2977, 0.721, 0.3128], ["I", "4e", 0.225, 0.2248, 0.1781], ["I", "4e", 0.4382, 0.681, 0.0719], ["O", "4e", 0.0716, 0.2369, 0.0777], ["O", "4e", 0.1535, 0.5494, 0.7242], ["O", "4e", 0.1578, 0.0339, 0.7396], ["O", "4e", 0.2607, 0.6774, 0.4022], ["O", "4e", 0.2991, 0.6907, 0.1253], ["O", "4e", 0.3804, 0.1237, 0.5169], ["O", "4e", 0.3953, 0.0593, 0.3366], ["O", "4e", 0.4513, 0.5634, 0.3207]], "relaxed_in": "r²SCAN", "starting_structure": "a measured one from the Crystallography Open Database"}, "ground_state": {"method": "r²SCAN", "program": "dft", "energy_above_hull_meV_per_atom": 0, "magnetic_order": "none"}, "notes_on_the_results": {"notes": ["Without the coupling, neither edge is a threefold level that lies clear of the other bands, so no split-off energy is given."]}, "run_times": {"this_property": ["r²SCAN+SOC single point with band energies (48 atoms, 18 k-points, with a search for the band edges over many further k-points): 82 s on 16 vCPUs (Intel Xeon)."]}}